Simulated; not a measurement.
{"formula": "K2GeAs2", "space_group": "Ibam", "property": "point defect", "of": {"defect": "Ge vacancy"}, "method": {"name": "HSE06 supercell at one k-point, with the atoms held where r²SCAN+rVV10 left them after a search in PBEsol, and corrected for its size", "program": "VASP 6.6.1, with our DFT code for the band gap and the permittivities, and pydefect 0.10.1 for the correction"}, "notes": ["Charges from +2 to −4 were calculated, in a supercell of 50 atoms whose images lie 12.3 Å apart. There, at one mean-value k-point, away from Γ, VASP relaxed 45 defect structures with PBEsol, and then, with r²SCAN+rVV10, the best at each charge that the defect held. A relaxation stops, often at its first step in the second functional, once it is predicted to gain under 4 meV more in the first or 8 meV in the second, and that gain is counted. One that runs out of steps may have up to 50 meV left. The size correction (after Kumagai and Oba) uses a static permittivity of 7.2 to 16.5 by axis."], "caution": "Some of these results are doubtful; see the notes after them.", "structure": {"cell": {"a": 6.957, "b": 13.291, "c": 6.528}, "sites": [["K", "8j", 0.1662, 0.3575, 0], ["Ge", "4a", 0, 0, 0.25], ["As", "8j", 0.1736, 0.1039, 0]], "relaxed_in": "r²SCAN+rVV10", "starting_structure": "a measured one from the Crystallography Open Database"}, "values": {"host_band_gap_eV": 1.57, "stable_charges": [2, 1, 0], "transition_levels": [{"charges": "+2/+1", "above_valence_band_eV": 0.16, "below_conduction_band_eV": 1.41}, {"charges": "+1/0", "above_valence_band_eV": 0.43, "below_conduction_band_eV": 1.15}]}, "ground_state": {"method": "r²SCAN+rVV10", "program": "our DFT code", "energy_above_hull_meV_per_atom": 0, "magnetic_order": "none"}, "notes_on_the_results": {"notes": ["VASP then ran HSE06 on seven of the defect's structures and on the perfect cell, with the atoms held. Those are the states that were stable in r²SCAN or might become so, and the hybrid hasn't tested any other charge. The valence-band top is the perfect cell's highest level, moved by r²SCAN's step from its k-point to the true top, and the gap of 1.6 eV is HSE06's by our DFT code.", "As the Fermi level rises through the gap, the defect's charge goes from +2 to +1, then 0. (+2/+1) lies 0.16 eV above the valence-band top and 1.41 eV below the conduction-band bottom. (+1/0) lies 0.43 eV above the valence-band top and 1.15 eV below the conduction-band bottom. No negative state was found to be stable in the gap (though the crossing (0/−1) lies only 0.05 eV inside the conduction band).", "Counting from the valence-band top, the study from r²SCAN+rVV10's energies, in the same gap, has (+2/+1) at 0.03 eV; (+1/0) at 0.34 eV.", "At a charge of 0, one As atom nearby moves 2.3 Å, into the empty site, and then has 3 As at 2.44 to 2.51 Å. At a charge of +1, with one unpaired electron and 66% of the atoms' spin on one Ge and two As, one As atom nearby moves 2.2 Å, into the empty site, and then has 3 As at 2.48 Å. At a charge of +2, one As atom nearby moves 2.1 Å, into the empty site, and then has 3 As at 2.46 to 2.51 Å.", "At a charge of −2 at least one starting structure didn't settle, or rearranged the whole cell, and is left out. At a charge of −2 or above, the vacancy's holes can bond the anions around it in many ways. So further starting structures brought those anions together, or moved one towards the empty site. The most promising new structures, if any, were also relaxed in r²SCAN+rVV10, and count where it finds them clearly lower. A still lower one isn't ruled out. That near the valence-band top, and at so high a charge, (+2/+1) may not lie in the gap at all, given the error of the correction for the cell's size.", "At a charge of 0, +1 and +2 it has in effect become As on Ge's site beside a vacancy of As. No barrier to that change was calculated, so a plain vacancy may persist, with other levels. Only the nearest neighbours are listed, so longer bonds may be left out.", "The remaining notes are on the crystal's structure and ground state.", "At its size, the gap in r²SCAN+rVV10 is typically 20 to 40% too narrow, by our tests, and can be under half the real one."], "on_the_method": {"known_error": "This sort of defect wasn't checked systematically, but donors' levels deeper than 0.1 eV were 0.3 eV from measured ones on average, and anion vacancies' 0.5 eV."}}, "run_times": {"this_property": ["Our DFT code, r²SCAN single point, 2 runs (10 atoms): 6 s (32 k-points) and 16 s (128 k-points) on 4 vCPUs (AMD EPYC).", "Our DFT code, r²SCAN single point with band energies, 3 runs (10 atoms, 32 k-points): from 12 s (bands at 17 k-points) to 22 s (bands at 61 k-points) on 4 vCPUs (AMD EPYC), summing to 46 s.", "Our DFT code, HSE06 single point with band energies (10 atoms, 48 k-points, bands at 2 k-points): 22 min on 16 vCPUs (Intel Xeon).", "Our DFT code, r²SCAN single point with band energies (10 atoms, 75 k-points, bands at 4 k-points): 14 s on 4 vCPUs (Intel Xeon).", "Our DFT code, r²SCAN DFPT Γ-point phonons, permittivity and Born charges with their ground state (10 atoms, 75 k-points, further k-points of its own for the field's response): 53 s on 16 vCPUs (Intel Xeon).", "pydefect, finite-size charge corrections, 50 runs: 2 to 3 s each on 4 vCPUs, summing to 1.9 min.", "Its runs, timed or not, include those on the perfect crystal, and the semilocal search for the defect's structures."]}}